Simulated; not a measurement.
{"formula": "CdSO3", "space_group": "P2_1/c", "property": "Bader charges", "method": {"name": "r²SCAN, with Bader's analysis of the density", "program": "our DFT code", "known_error": "In our tests on over 100 crystals, our DFT code's and VASP's mean charges of an element differed by 0.01 e in the median, and by about 0.3 e at most, in perchlorates, where our DFT code's match a calculation with all the electrons."}, "notes": ["A Bader charge is not an oxidation state: in a salt it's usually smaller, and in an alloy it also counts how the atoms share the space.", "Our own script averages the atoms' charges, and gives any maximum of the density on a bond between two like atoms of a non-metal or metalloid to those atoms.", "The remaining notes are on the crystal's structure and ground state.", "The gap in r²SCAN is typically 20 to 30% too narrow, by our tests."], "structure": {"cell": {"a": 5.583, "b": 12.663, "c": 8.575, "beta": 100.86}, "sites": [["Cd", "4e", 0.1276, 0.2463, 0.1555], ["Cd", "4e", 0.3192, 0.5794, 0.1129], ["S", "4e", 0.0914, 0.5213, 0.7449], ["S", "4e", 0.4685, 0.6749, 0.5133], ["O", "4e", 0.0092, 0.592, 0.2568], ["O", "4e", 0.0827, 0.0763, 0.6585], ["O", "4e", 0.2562, 0.7447, 0.001], ["O", "4e", 0.3019, 0.2419, 0.9221], ["O", "4e", 0.336, 0.5213, 0.8629], ["O", "4e", 0.4895, 0.1581, 0.1574]], "relaxed_in": "r²SCAN", "starting_structure": "a calculated one from the Materials Project"}, "values": {"mean_charges_e": {"Cd": 1.44, "S": 2.6, "O": -1.34}, "mean_basin_volumes_Å3": {"Cd": 15.4, "S": 14.4, "O": 14.8}}, "ground_state": {"method": "r²SCAN", "program": "our DFT code", "energy_above_hull_meV_per_atom": 112, "magnetic_order": "none"}, "notes_on_the_results": {"notes": ["The remaining notes are on the crystal's structure and ground state.", "Another structure of this formula, one from the Materials Project in space group P2_1/c too but with its atoms arranged differently, lies 6 meV per atom below the crystal."]}, "run_times": {"this_property": ["Our DFT code, r²SCAN single point with Bader charges (40 atoms, 72 k-points): 39 s on 16 vCPUs (AMD EPYC)."]}}